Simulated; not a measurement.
{"formula": "La2NbRh3As4", "space_group": "P-4m2", "property": "orbital make-up of the electronic states", "method": {"name": "r²SCAN, with Löwdin's projections of the states", "program": "our DFT code", "known_error": "In our tests on 61 crystals, our DFT code and VASP agreed within 0.05 eV on a centre and 1 point on a share nine times in ten, but another choice of orbitals often changes a share by 10 to 60% of itself, and typically moves a centre by 0.1 eV, or by 0.3 for an early metal's d and 0.7 for a metal's p."}, "notes": ["Our DFT code projects the states on free atoms' orbitals, made orthogonal by Löwdin's method, and our own script averages over energy, so counts and shares are approximate.", "A shell's centre is the mean energy of the middle 80% of its filled states, over all its element's atoms, and its marks are the means around their 10% and 90% points. Its count includes its share of the bonds, so a formally empty shell has one too.", "Energies are from the Fermi level, and states are counted down to −12 eV, or −17 for La 5d, Nb 4d, As 4s and As 4p. A shell may have gaps between its marks, so its centre is a mean and needn't be a level. Weight in a distant band can pull a mark far out, and the centre too.", "Densities of states are of both spins, and are converged to about 5%, except beside narrow peaks and in dips. Those at the Fermi level are averaged over about 0.1 eV, so beside a steep edge they take in its tail.", "The rest of the states lies in shells that aren't named, such as most elements' outer s, or in no orbital, as between the atoms. Most metals' empty p shells aren't projected on, so their neighbours' counts and shares take in part of that weight.", "The d shell of La is wide enough to take in part of the neighbours' states, so its weight in the filled states and at the Fermi level can be too high.", "The f shell of La is empty in the free atom, so its count is mixed in from other states, and its weight in the filled states and at the Fermi level depends much on the projection.", "The remaining notes are on the crystal's structure and ground state.", "r²SCAN can give a metal moments that are too large, or that the real one lacks, and can choose the wrong order."], "caution": "The crystal's structure or ground state is in some doubt; see the notes after the results.", "values": {"filled_shells": {"La 5d": {"electrons_per_atom": 2.1, "centre_eV": -2.8, "lower_mark_eV": null, "upper_mark_eV": -0.5}, "La 4f": {"electrons_per_atom": 0.2, "centre_eV": -1.85, "lower_mark_eV": -5.1, "upper_mark_eV": -0.3}, "Nb 4d": {"electrons_per_atom": 4.3, "centre_eV": -2.27, "lower_mark_eV": -6.1, "upper_mark_eV": -0.3}, "Rh 4d": {"electrons_per_atom": 8.3, "centre_eV": -2.76, "lower_mark_eV": -5.1, "upper_mark_eV": -1.0}, "As 4s": {"electrons_per_atom": 1.5, "centre_eV": -11.77, "lower_mark_eV": -12.7, "upper_mark_eV": -7.8}, "As 4p": {"electrons_per_atom": 3.4, "centre_eV": -4.07, "lower_mark_eV": -6.0, "upper_mark_eV": -1.2}}, "states_at_the_fermi_level_per_eV_per_atom": 0.31, "mean_states_per_eV_per_atom_in_ranges_from_the_fermi_level": {"−1.5 to 0 eV": 0.66, "−0.3 to 0 eV": 0.49, "0 to 0.3 eV": 0.39, "0 to 1.5 eV": 0.47}, "shares_at_the_fermi_level_percent": {"Rh 4d": 32, "Nb 4d": 24, "As 4p": 16, "La 5d": 15, "As 4s": 5, "La 4f": 3, "the rest": 5}, "states_at_the_fermi_level_per_eV_per_atom_of_its_element": {"La 5d": 0.24, "La 4f": 0.045, "Nb 4d": 0.76, "Rh 4d": 0.34, "As 4s": 0.037, "As 4p": 0.12}}, "structure": {"cell": {"a": 4.362, "c": 10.164}, "sites": [["La", "2g", 0, 0.5, 0.2688], ["Nb", "1a", 0, 0, 0], ["Rh", "1b", 0.5, 0.5, 0], ["Rh", "2g", 0, 0.5, 0.6121], ["As", "1c", 0.5, 0.5, 0.5], ["As", "1d", 0, 0, 0.5], ["As", "2g", 0, 0.5, 0.8614]], "relaxed_in": "r²SCAN", "starting_structure": "a calculated one from the Alexandria database"}, "ground_state": {"method": "r²SCAN", "program": "our DFT code", "energy_above_hull_meV_per_atom": 89, "magnetic_order": "ferromagnetic", "kind_of_order_is_decided_in_this_method": false}, "notes_on_the_results": {"notes": ["Part of La 5d lies far down, among the s bands, which pull its lower mark down to −8.7 eV, so that isn't given as a value.", "Within 1.5 eV of the Fermi level the density of states, per eV and atom and averaged over about 0.1 eV, is highest (0.86) at −1.30 eV. It stays above half of that from −2.98 to −0.08 eV, which reaches beyond those 1.5 eV. Within 1.5 eV of the Fermi level it is lowest (0.26) at +1.20 eV.", "The remaining notes are on the crystal's structure and ground state.", "The magnetic order is undecided, since the lowest states are too close to rank with confidence."]}, "run_times": {"this_property": ["Our DFT code, r²SCAN single point with density of states (10 atoms, 256 k-points, 1,575-point k-mesh for the density of states, spin-polarised): 70 s on 16 vCPUs (AMD EPYC)."]}}